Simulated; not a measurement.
{"formula": "Cu3SbSe4", "space_group": "I-42m", "property": "dilute substitutional solute", "of": {"solute": "Mn"}, "method": {"name": "r²SCAN supercell, relaxed in a fixed cell and corrected for its strain", "program": "dft", "known_error": "In pure non-magnetic metals, plain r²SCAN missed 22 measured heats of solution by 0.13 eV on average and up to 0.5, 32 changes of volume by 0.6 Å³ and up to 3.8, with transition metals' the worst, and 18 bindings with a vacancy by 0.07 eV and up to 0.2, and all three heats at saturation were 0.3 to 0.7 eV too high; no compound was checked."}, "notes": ["One atom of Mn took the place of one of Sb or Cu or Se in a supercell of 48 atoms that repeats every 10.6 Å, and the atoms were relaxed in the fixed cell. Each of four unlike sites was calculated.", "An element's sites are numbered in the order in which the structure lists them.", "The values leave out spin–orbit coupling.", "The remaining notes are on the crystal's structure and ground state.", "r²SCAN puts Cu's and Ag's filled d levels too high, so such a compound's gap is typically 0.6 to 1.1 eV too narrow, and can close."], "caution": "The crystal's structure or ground state is in some doubt; see the notes after the results.", "values": {"replaces": "Sb", "heat_of_solution_from_its_element_eV": -1.67, "chemical_potential_of_the_replaced_atom_for_that_heat_from_its_element_eV": -0.5, "heat_of_solution_at_saturation_eV": 0.13, "change_of_volume_Å3_per_solute_atom": -14.1, "solute_moment_μB": 4.0}, "structure": {"cell": {"a": 5.665, "c": 11.284}, "sites": [["Cu", "2a", 0, 0, 0], ["Cu", "4d", 0, 0.5, 0.25], ["Sb", "2b", 0, 0, 0.5], ["Se", "8i", 0.2343, 0.2343, 0.1336]], "relaxed_in": "r²SCAN", "starting_structure": "a measured one from the Crystallography Open Database"}, "ground_state": {"method": "r²SCAN", "program": "dft", "energy_above_hull_meV_per_atom": 0, "magnetic_order": "none"}, "notes_on_the_results": {"notes": ["Its heat of solution on Sb is −1.67 eV, counted from antiferromagnetic δ-Mn (space group Im-3m, lower in r²SCAN than its usual form), so dissolving it gives off heat. That is for the growth of the host that favours the solute most, with a chemical potential, counted from the element at 0 K, of −0.50 eV for Sb, in equilibrium with solid CuSe from our own calculations and solid Sb₂Se₃ from the Materials Project. The heat would be −1.11 eV on Cu2, −1.09 eV on Cu1 and 0.67 eV on Se, in the growth that favours each. So those differences needn't be site preferences. The Mn prefers the site of Sb to that of Cu2 by 0.56 eV where the host is grown poorest in Sb or Cu, and the site of Sb to that of Cu2 by 0.45 eV where it is poorest in Se. At saturation the heat on Sb is 0.13 eV, with chemical potentials, counted from the elements at 0 K, of −1.68 eV for Mn and −0.38 eV for Sb, in equilibrium with solid CuSe from our own calculations, solid Cu₃Se₂ from the Materials Project and solid CuMn₂Se₄ (structure by analogy). That heat depends on how stable solid CuSe and solid CuMn₂Se₄ really are, for which only a predicted structure was used. The higher the heat at saturation, the less dissolves.", "With the Mn on Sb, relaxing moves the nearest atoms: 4 Se by 0.12 Å inwards. The Mn stays on the site, and as nearest neighbours has 4 Se at 2.48 Å. By the cell's stress and the host's bulk modulus, each atom of Mn would shrink the crystal by 14.1 Å³, or 62% of a mean atom's volume. For the fixed cell's strain, 0.02 eV has been taken off its energy there. For a large misfit, larger cells changed the heats by up to 0.2 eV in our three tests, and may change them by more. The Mn has a moment of 4.02 μB. A real solute's may fluctuate or be screened, which this calculation can't show, and its size and heat depend on it. The cell has a net moment of 3.56 μB, along the solute's.", "On Cu2 the Mn would change the volume by +12.0 Å³, has a moment of 4.18 μB, and has 4 Se at 2.51 Å. On Cu1 it would change the volume by +12.0 Å³, has a moment of 4.17 μB, and has 4 Se at 2.51 Å. On Se it would change the volume by +15.4 Å³, ends 1.98 Å off the site, has a moment of 3.77 μB, and has 4 Se at 2.49 to 2.52 Å, 2 Cu at 2.75 Å and 1 Sb at 2.80 Å.", "No site between the atoms was calculated. Each cell was relaxed again after the Mn had been pushed 0.3 Å off its place, so that no symmetry could hold it. That gained no more than 0.02 eV. A lower form may still have been missed. Zero-point motion and the entropy of vibrations are left out.", "The remaining notes are on the crystal's structure and ground state.", "Learned potentials relaxed some other structures of this formula and put them higher, and DFT didn't calculate them, so one may still be lower."]}, "run_times": {"this_property": ["Choice of a supercell: 3 s on 16 vCPUs (AMD EPYC).", "r²SCAN single point (8 atoms, 900 k-points): 46 s on 16 vCPUs (AMD EPYC).", "r²SCAN single point, 10 runs: from 46 s (8 atoms, 900 k-points) to 11 min (48 atoms, 150 k-points, spin-polarised) on 16 vCPUs, summing to 51 min.", "r²SCAN relaxation in a fixed cell, 16 runs (48 atoms, 3×3×3 k-mesh): from 97 s (4 steps) to 8.9 min (spin-polarised, 12 steps) on 16 vCPUs, summing to 64 min.", "Together these used 31 vCPU-hours.", "Its runs, timed or not, include those on the perfect crystal, but not any shared ones behind its elements' energies and its competing phases."]}}